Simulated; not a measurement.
{"formula": "TmCuAl", "space_group": "P-62m", "property": "electric field gradients and quadrupole couplings", "method": {"name": "r²SCAN", "program": "our DFT code", "known_error": "In our tests on 74 crystals, 83 quadrupole couplings of various elements lay typically 10% from the measured ones, and within 25% four times in five, though small ones can be far off."}, "notes": ["The gradients are for atoms at rest. Vzz is the tensor's principal value of largest size. A coupling is the size of eQVzz/h, for the isotope's tabulated quadrupole moment Q (Stone, IAEA, INDC(NDS)-0833, 2021). A site's number counts its element's sites in the structure's order.", "In our tests on five metals of lanthanides with 4f in the core, each relaxed in both codes, our DFT code's and VASP's gradients at atoms other than the lanthanide and Pt differed by up to a quarter, and small ones and their asymmetries by more.", "Any hyperfine field from the 4f moments of Tm is left out.", "The remaining notes are on the crystal's structure and ground state.", "Tm is calculated as trivalent, with its 4f electrons held in the core, so their moment and levels are left out. Its PAW file is pslibrary's, regenerated with an added f projector that was set by agreement with VASP."], "caution": "Some of these results are doubtful; see the notes after them.", "structure": {"cell": {"a": 6.922, "c": 3.945}, "sites": [["Tm", "3f", 0.4148, 0, 0], ["Cu", "1a", 0, 0, 0], ["Cu", "2d", "1/3", "2/3", 0.5], ["Al", "3g", 0.7639, 0, 0.5]], "relaxed_in": "r²SCAN", "starting_structure": "a calculated one from the Materials Project"}, "values": {"sites": {"Tm": {"Vzz_1e21_V_per_m2": null}, "Cu1": {"Vzz_1e21_V_per_m2": -1.79, "asymmetry": 0.0, "Vzz_axis": "along c", "isotope": "63Cu", "quadrupole_coupling_size_MHz": 9.5, "highest_NQR_line_MHz": 4.75}, "Cu2": {"Vzz_1e21_V_per_m2": 3.29, "asymmetry": 0.0, "Vzz_axis": "along c", "isotope": "63Cu", "quadrupole_coupling_size_MHz": 17.5, "highest_NQR_line_MHz": 8.74}, "Al": {"Vzz_1e21_V_per_m2": 0.61, "asymmetry": 0.04, "isotope": "27Al", "quadrupole_coupling_size_MHz": 2.15, "highest_NQR_line_MHz": 0.645}}}, "ground_state": {"method": "r²SCAN", "program": "our DFT code", "energy_above_hull_meV_per_atom": 0, "magnetic_order_without_4f_moments": "none"}, "notes_on_the_results": {"notes": ["In 10²¹ V/m², Vzz comes out as −4.84 (asymmetry 0.85) at Tm. That isn't given as a value, since the 4f electrons are frozen as a round shell, which leaves out their own gradient.", "At Cu2, a coarser mesh of k-points changes the gradient by 7%.", "By Löwdin's projections, Cu1's d orbitals hold 9.67 electrons, and dxy + dx²−y² − (dxz + dyz)/2 − dz² is +0.02, with z along the axis of Vzz; Cu2's d orbitals hold 9.67 electrons, and dxy + dx²−y² − (dxz + dyz)/2 − dz² is +0.01, with z along the axis of Vzz. These counts move charge from anions to cations, so they compare only between sites with like neighbours, and to about 0.03 electron. A positive imbalance makes Vzz more positive, but uneven p orbitals, which aren't counted, often outweigh it.", "At Al, a coarser mesh of k-points may change the gradient by up to a quarter, or by 0.04 × 10²¹ V/m² where it is small.", "Where the asymmetry is near 1, Vzz's sign and axis say little.", "The remaining notes are on the crystal's structure and ground state.", "Learned potentials relaxed some other structures of this formula and put them higher, and DFT didn't calculate them, so one may still be lower."]}, "run_times": {"this_property": ["Our DFT code, r²SCAN single point with electric field gradients (9 atoms, 3,024 k-points): 25 s on 16 vCPUs (AMD EPYC).", "Our DFT code, r²SCAN single point with electric field gradients (9 atoms, 1,296 k-points): 87 s on 4 vCPUs (Intel Xeon).", "Our DFT code, r²SCAN single point (9 atoms, 637 k-points): 57 s on 4 vCPUs (Intel Xeon).", "Together these used 16 vCPU-minutes."]}}